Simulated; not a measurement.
{"fragment": "Cp", "formula": "C5H5", "covered_by": "O*, 10 in the cell, or 9.9 a nm²", "abbreviations": {"Cp": "cyclopentadienyl, C5H5"}, "face": "Rh(111)", "about": "Part of a network of reactions for the thermal atomic layer deposition of Rh on itself. The slab was cut from the crystal at rev-vdW-DF2's lattice (a = 3.811 Å), and is 6.6 Å thick, with its lowest 50% of atoms held. In rev-vdW-DF2's tests of this slab with Cl, CO and an adatom, a finer k-mesh than the energies' moved an energy of adsorption by up to 0.01 eV (0.6%), a wider cell (where the site was the same) by 0.04 eV (2.1%), and more held layers by 0.06 eV (3.0%), where the percentages are of those energies' mean size. The clean slab has no moment in rev-vdW-DF2, but r²SCAN+rVV10 has a magnetic state that is 3 meV an atom lower, which isn't used.", "method": "Plane-wave PAW DFT in our DFT code. rev-vdW-DF2 made the structures and vibrations, from starts that learned potentials proposed, and r²SCAN+rVV10, optB88-vdW and RPBE are single points on those structures. optB88-vdW is close kin to rev-vdW-DF2, so their agreement shows little. RPBE has no dispersion, so it binds large fragments too weakly, to the slab and to each other. A star marks what is adsorbed. Energies are electronic, with no zero-point energy unless they say so. PET-MAD ran with D3 dispersion. The slab is Rh64, with its lowest 32 atoms held, in a cell of 1.01 nm² by 22.5 Å, with a dipole correction. Its k-mesh is 2×2 shifted for structures and 3×3 shifted for energies, which are extrapolated from a Gaussian smearing of 0.2 eV. Each energy had a search for lower electronic states. rev-vdW-DF2's also tested for a magnet, and the other methods have spin only where it found one. In a bond or a structure the slab's atoms are marked (s) and the layer's (l), and z is from the slab's highest atom under the layer alone. Atoms count as bonded within 1.22 times the sum of their covalent radii plus 0.1 Å, and hollows of different stacking aren't told apart. Wavenumbers are with the slab held still, so by the reduced mass the stretch of a bond to one of its atoms is too low, by up to about half where that atom is much the lighter. The layer is held still too, so the stretch of a heavy atom's bond to one of its light atoms can be several times too low. The layer's copies are spectators, and whatever the equation names is added to them. Every structure has that same count, which stay whole on the slab but are arranged anew, and its energy is taken against the layer alone, as its own search arranged it, which needn't be the lowest way. What is added can squeeze the spectators into the rest of a small cell, which can cost more than on a wide face at this coverage. Only a metal atom that is added, bare or in a complex, may bond to spectators, and not if one of its ligands is their like. Any other bond to one counts as another species, and so as another step. Whether such a layer would form, or last at a process's temperature, isn't tested here.", "the_layer_alone_in_rev-vdW-DF2": {"copies_by_their_bonds": {"O to 3 Rh": 10}}, "known_errors": ["Against 9 binding energies of H, O and small molecules on Ru, Rh and Ir, derived from measurements, the mean absolute error was 0.33 eV (29% of the mean size) in rev-vdW-DF2, 0.49 (43%) in r²SCAN+rVV10, 0.33 (29%) in optB88-vdW and 0.29 (25%) in RPBE. In rev-vdW-DF2, all of them were too strong. RPBE's error is mostly that of NH₃ and two alkanes, which it binds too weakly or not at all. In rev-vdW-DF2, 7 differences between them of over 0.2 eV (0.61 on average) were 25% off, and 100% had the right sign. So rev-vdW-DF2 missed our pass mark (0.2 eV and 25%, with differences under 50% off and 85% right in sign). Trends between faces are barely tested. No measured case had a halogen, a precursor or a large ligand, or was on Mo or a compound.", "That check is of clean faces. Among spectators only two values were checked, water's binding among O on Ru and CO's barrier to burning among O on Rh (with 0.44 of a layer, against the measured 0.5), and the mean absolute error was 0.18 eV (20% of the mean size) in rev-vdW-DF2, 0.33 (37%) in r²SCAN+rVV10, 0.18 (21%) in optB88-vdW and 0.27 (30%) in RPBE. These are too few for a pass.", "A lower arrangement may exist. A fragment that is no step's reactant has seldom had such a start.", "Of 161 random states and tops on covered faces, a search twice as long from another seed found one lower by over 0.1 eV for 29 (18%), by 1.12 eV at most, and only a higher one for 25. It found one for 1 of the 2 that had none.", "In 14 random cases with no spin in the narrower cells, VASP's r²SCAN+rVV10 gave the saddles' heights over their two ends within 0.008 eV of this program's on average (1.0% of their mean size), and 0.04 eV at worst."], "search": "The learned potential PET-MAD relaxed 56 starts, and then 32 changes to the lowest. Some were set aside, as it bonded to a spectator (4 starts). Another learned potential relaxed the lowest again. DFT relaxed 2 of the proposed structures.", "reaction": "5 CH4(g) → (Cp)* + 7.5 H2(g)", "its_energy_eV": {"covered": {"rev-vdW-DF2": 4.95, "r²SCAN+rVV10": 5.23, "optB88-vdW": 5.0, "RPBE": 7.29, "range": "2.34 eV, 42% of their mean size (0.28 eV without RPBE)", "signs": "agree"}, "clean": {"rev-vdW-DF2": 3.6, "r²SCAN+rVV10": 4.01, "optB88-vdW": 3.69, "RPBE": 5.55}}, "rise_from_the_clean_face_eV": {"rev-vdW-DF2": 1.35, "r²SCAN+rVV10": 1.21, "optB88-vdW": 1.31, "RPBE": 1.75, "range": "0.54 eV, 38% of their mean size (0.14 eV without RPBE)", "signs": "agree"}, "in_rev-vdW-DF2": {"bonded": "C to 1 Rh (×5)", "bonded_on_the_clean_face": "C to 1 Rh (×5)", "bonds_to_the_slab_Å": {"C1–Rh(s)": [2.32], "C3–Rh(s)": [2.14], "C5–Rh(s)": [2.32], "C7–Rh(s)": [2.21], "C9–Rh(s)": [2.21]}, "own_bonds_Å": {"C1–C3": 1.47, "C3–C5": 1.47, "C5–C7": 1.42, "C1–C9": 1.42, "C7–C9": 1.47}, "bader_charge_e": 0.14, "bader_charges_e": {"C1": -0.08, "C3": -0.09, "C5": -0.08, "C7": -0.08, "C9": -0.08}, "work_function_eV": {"the_layer_alone": 6.58, "with_it": 5.44}, "wavenumbers_cm-1": "91 143 165 288 315 346 578 599 776 778 822 837 854 928 932 942 966 1003 1039 1059 1233 1279 1311 1355 1386 3072 3107 3115 3134 3135", "to_the_nearest_spectators_Å": ["H6–O(l) 2.14", "H2–O(l) 2.15", "H8–O(l) 2.25"], "structure_Å": "C1 0.00 0.00 2.02; H2 0.98 0.34 2.34; C3 -1.17 0.88 1.93; H4 -1.17 1.88 2.37; C5 -2.34 0.00 2.02; H6 -3.32 0.33 2.34; C7 -1.90 -1.36 2.06; H8 -2.49 -2.19 2.44; C9 -0.43 -1.36 2.06; H10 0.16 -2.19 2.44; Rh(s) 0.15 -1.05 -0.05; Rh(s) -1.17 1.24 -0.18; Rh(s) -2.48 -1.05 -0.05; O(l) -5.09 0.41 1.12; O(l) 2.75 0.41 1.12; O(l) -2.51 -4.03 1.15"}, "run_times": ["a search for a fragment's layers with the learned potential PET-MAD (84 atoms): 712 s on 16 vCPUs (AMD EPYC).", "anneals by molecular dynamics, and relaxations with a learned potential, and not DFT (74 atoms): 93 s on one shared H100.", "relaxations with a learned potential, and not DFT, 2 runs (74 to 84 atoms): 1 to 2 s each on one shared H100.", "rev-vdW-DF2 relaxation of a slab in our DFT code, 7 runs (74 to 84 atoms): 32 to 207 s each on 16 vCPUs (AMD EPYC, Intel Xeon).", "rev-vdW-DF2 single point on a slab in our DFT code, with a search for lower electronic states, 3 runs (74 to 84 atoms): 22 to 444 s each on 16 vCPUs (AMD EPYC, Intel Xeon).", "a search for a fragment's poses with the learned potential PET-MAD (74 atoms): 224 s on 16 vCPUs (AMD EPYC).", "a search for a fragment's poses among spectators with the learned potential PET-MAD (84 atoms): 218 s on 16 vCPUs (AMD EPYC).", "r²SCAN+rVV10 single point on a slab in our DFT code, with a search for lower electronic states, 2 runs (74 to 84 atoms): 106 to 189 s each on 16 vCPUs (AMD EPYC).", "optB88-vdW single point on a slab in our DFT code, with a search for lower electronic states, 2 runs (74 to 84 atoms): 51 to 52 s each on 16 vCPUs (AMD EPYC).", "RPBE single point on a slab in our DFT code, with a search for lower electronic states, 2 runs (74 to 84 atoms): 33 to 40 s each on 16 vCPUs (AMD EPYC).", "rev-vdW-DF2 force constants of an adsorbate by finite differences in our DFT code, 2 runs (84 atoms): 390 to 400 s each on 16 vCPUs (AMD EPYC)."]}